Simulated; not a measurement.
{"formula": "Ni2As", "space_group": "Cmc2_1", "property": "electric field gradients and quadrupole couplings", "method": {"name": "r²SCAN", "program": "our DFT code", "known_error": "In our tests on 74 crystals, 83 quadrupole couplings of various elements lay typically 10% from the measured ones, and within 25% four times in five, though small ones can be far off."}, "notes": ["The gradients are for atoms at rest. Vzz is the tensor's principal value of largest size. A coupling is the size of eQVzz/h, for the isotope's tabulated quadrupole moment Q (Stone, IAEA, INDC(NDS)-0833, 2021). A site's number counts its element's sites in the structure's order.", "The gradient at Ni1, Ni2, Ni3 and Ni4 is less sure than the known error says. In our repeats of gradients over 0.3 × 10²¹ V/m² that passed our other checks, our DFT code's and VASP's sizes differed by over a quarter at 17 of 48 sites of Ni and 12 of 44 of Ir, against 4% of all others."], "caution": "Some of these results are doubtful; see the notes after them.", "values": {"sites": {"Ni1": {"Vzz_1e21_V_per_m2": 2.92, "asymmetry": 0.89, "isotope": "61Ni", "quadrupole_coupling_size_MHz": 11.4, "highest_NQR_line_MHz": 6.43}, "Ni2": {"Vzz_1e21_V_per_m2": -1.76, "asymmetry": 0.86, "isotope": "61Ni", "quadrupole_coupling_size_MHz": 6.91, "highest_NQR_line_MHz": 3.85}, "Ni3": {"Vzz_1e21_V_per_m2": -3.63, "asymmetry": 0.71, "isotope": "61Ni", "quadrupole_coupling_size_MHz": 14.2, "highest_NQR_line_MHz": 7.69}, "Ni4": {"Vzz_1e21_V_per_m2": 1.43, "asymmetry": 0.15, "isotope": "61Ni", "quadrupole_coupling_size_MHz": 5.6, "highest_NQR_line_MHz": 2.81}, "As1": {"Vzz_1e21_V_per_m2": -5.71, "asymmetry": 0.11, "Vzz_axis": "at 45° to its shortest bond (to Ni)", "isotope": "75As", "quadrupole_coupling_size_MHz": 42.9, "highest_NQR_line_MHz": 21.5}, "As2": {"Vzz_1e21_V_per_m2": 6.53, "asymmetry": 0.69, "Vzz_axis": "along a", "isotope": "75As", "quadrupole_coupling_size_MHz": 49.1, "highest_NQR_line_MHz": 26.4}}}, "structure": {"cell": {"a": 3.237, "b": 15.127, "c": 5.981}, "sites": [["Ni", "4a", 0, 0.0398, 0], ["Ni", "4a", 0, 0.1697, 0.3877], ["Ni", "4a", 0, 0.3269, 0.5401], ["Ni", "4a", 0, 0.414, 0.1722], ["As", "4a", 0, 0.2018, 0.774], ["As", "4a", 0, 0.4425, 0.7986]], "relaxed_in": "r²SCAN", "starting_structure": "a calculated one, made by putting other elements into a structure from the Materials Project or the Crystallography Open Database and relaxing it with the learned potential PET-OMat"}, "ground_state": {"method": "r²SCAN", "program": "our DFT code", "energy_above_hull_meV_per_atom": 10, "magnetic_order": "none"}, "notes_on_the_results": {"notes": ["By Löwdin's projections, As1's p orbital along the axis of Vzz holds 1.31 electrons, and the two across it 1.26 each on average; As2's p orbital along the axis of Vzz holds 1.23 electrons, and the two across it 1.32 each on average. These counts move charge from anions to cations, so they compare only between sites with like neighbours, and to about 0.03 electron. In our tests an imbalance of under 0.2 electron followed the gradient poorly.", "At Ni1, Ni2, Ni3 and Ni4, a coarser mesh of k-points may change the gradient by up to a quarter, or by 0.04 × 10²¹ V/m² where it is small.", "Where the asymmetry is near 1, Vzz's sign and axis say little."]}, "run_times": {"this_property": ["Our DFT code, r²SCAN single point with electric field gradients, 2 runs (12 atoms): 34 s (756 k-points) and 59 s (1,440 k-points) on 16 vCPUs (AMD EPYC).", "Our DFT code, r²SCAN single point (12 atoms, 756 k-points): 48 s on 16 vCPUs (AMD EPYC).", "Together these used 38 vCPU-minutes."]}}